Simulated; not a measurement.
{"title": "HF turning OH into H₂O, with NH₃ as the proton's relay, on AlN(10-10), with one OH on each top Al and one H on each top N", "sort": "an anion's removal by an acid", "process": "chemical etching, by neutral molecules or atoms in a vacuum, with no ions, light or solvent", "equation": "*Al + *OH + HF(g) + NH₃(g) → *Al–F + H₂O(g) + NH₃(g)", "notation": "A star marks an atom that is bound to the rest of the solid, a dot a dangling bond, and (g) one molecule or atom in the gas.", "surface": "AlN(10-10), with one OH on each top Al and one H on each top N.", "molecules": ["HF, hydrogen fluoride", "NH₃, ammonia"], "series": [{"series": "A molecule parts over two of the surface's atoms (the etchant: HF; the surface: AlN(10-10), with one OH on each top Al and one H on each top N; the atoms to which its halves are drawn: Al and OH)", "what_changes": "the proton's relay", "here": "NH₃"}, {"series": "A molecule parts over two of the surface's atoms (the etchant: HF; the proton's relay: NH₃; the atoms to which its halves are drawn: a cation and OH)", "what_changes": "the surface and its site", "here": "AlN(10-10), with one OH on each top Al and one H on each top N; Al and OH"}], "method": {"slab": "The slab was cut from the bulk crystal, with 4 bilayers and the same ending on its back. That and the lowest 2 bilayers are held. The best arrangements from annealing with the learned potential PET-MAD-S were at most 0.01 eV lower in DFT. For this record DFT relaxed all but the 66 held atoms of the slab's 132 (Al₄₈N₄₈H₂₄O₁₂), in a periodic cell of 10.56 by 9.95 Å at 118° (0.93 nm²) that is 27.5 Å high. The cell's sides and the held atoms' places were set beforehand, with our DFT code, another plane-wave PAW code.", "dft": "Plane-wave PAW DFT in VASP 6.6.1, with a cutoff of 500 eV, the Γ point alone, Gaussian smearing of 0.01 eV and a dipole correction. Each gas is one molecule in a box, at the same cutoff. The PAW datasets are VASP's Al, F_GW_new, H_GW, N_GW_new and O_GW_new, whose projectors are applied in real space on slabs. Structures were converged on r²SCAN+rVV10's own forces, to 0.03 eV/Å unless a doubt says otherwise, by our optimiser, in which a learned potential only chooses the next point. Each energy is then a single point from a fresh start, with its total moment held at a whole number. Where a closed shell on a slab had orbitals that polarise easily, or a narrow gap, a start with opposed moments was tried too, and a triplet if that won, if the gap was narrow or, in r²SCAN+rVV10, if one atom had filled and empty levels close together. A molecule with a small gap was tried at other total moments. Other methods began from r²SCAN+rVV10's moments, and on a slab kept an open shell's total. The lowest state is given, and that search can miss a lower one. The values in HSE06-D3(BJ), rev-vdW-DF2 and RPBE are such single points on r²SCAN+rVV10's structures, and not those methods' own minima or saddles. RPBE has no dispersion term, so can put a state that dispersion binds, as it does a large adsorbed molecule, far too high. Short launches in RPBE start each run, seed its spins, and print the charges of r²SCAN+rVV10's orbitals, which they then hold still. Their energies and forces, of which VASP can warn, aren't used. HSE06's exact exchange is on VASP's coarser grid (PRECFOCK = Fast), which by an estimate puts about 1% of such cases off by 0.02 to 0.05 eV, or over 10% of a small value.", "search": "Paths were searched with the potential PET-MAD (PET-MAD-S 1.6, learned from r²SCAN without spin), with D3(BJ) added. From 3 choices of reacting atoms it relaxed 166 poses with the bonds half made, tried to climb from 17 of them to saddles, and drove the bonds from 16 other starts, and found 22 paths, repeats included. The choices were of these sorts: over two bonded atoms; over two atoms that aren't bonded. 7 of the lowest paths were then tried in DFT. The record gives one that runs downhill from the gas if there is one, and otherwise the lowest, preferring those without side reactions. Each saddle has a negative curvature in DFT, and was followed down on both sides. A lower path, or another reaction altogether, may exist. Any barrier between the gas and the path's start wasn't searched for in DFT. Beside those counts, a second search from 29 new starts, with another learned potential, offered DFT two further paths. The lowest product was also sought by a second search, from new starts.", "zero_point_terms": "They are harmonic, from the vibrations of 13 atoms at and around the reacting bonds, with all the others held. DFT's are from central differences of 0.03 Å, which soften the turning of an X–H, so that a free H₂'s or HF's reads up to about 200i cm⁻¹. "}, "known_errors": ["This sort of step hasn't been checked against measurements. Where 17 saddles from the same search were set against experiments, mostly for small molecules on silicon and metals, r²SCAN+rVV10's energy from the gas was off by 0.38 eV on average (70% of their mean size), and too low in 16. These checks, and any counts of repeated searches, are from calculations in our DFT code, another code. The quickest 26 of 28 steps that were searched afresh in both codes had the same sort of outcome, though in one a search found only a part of the path. Their r²SCAN+rVV10 barriers and other energies differed by a mean 0.018 eV (under 2%), and by at most 0.05 eV but for two reaction energies (0.13 and 0.28 eV), whose searches probably found different products. The other 2 weren't compared.", "In a random 44 steps with a whole barrier, a harder search from another seed moved that by a mean 0.04 eV (3%), and lowered no highest saddle by over 0.05 eV, but in two it found only a barrier 0.3 or 0.5 eV (5 or 48%) higher. Of eight with a partial or stray path, it lowered one by 1.05 eV (75% of those barriers' mean). Of 11 with no barrier, it gave a saddle in one. ", "Energies are electronic ones, extrapolated to no smearing, with no zero-point, thermal or entropy terms and no spin–orbit coupling. They hold for this slab and coverage, and the slab's size wasn't varied for this case."], "doubts": ["Some of these results are doubtful; see the notes after them."], "reacting_bonds": {"mechanism_searched": "The molecule's F goes to Al. Its H goes to OH, which leaves as H₂O. The proton goes by way of NH₃, which takes it and gives up one of its own.", "site_and_mechanism": "over two bonded atoms", "bonds_to_form": ["Al85–F133", "N135–H134", "O97–H136"], "bonds_to_break": ["F133–H134", "N135–H136"], "bonds_free_to_break_or_stay": ["O97–Al85"]}, "outcome": "One saddle was found on the path. The step's largest rise is from the path's end to the products apart.", "values": [{"quantity": "barrier, for a later part of the step", "definition": "The energy of the saddle less that of the path's start.", "eV": {"r²SCAN+rVV10": 0.41, "HSE06-D3(BJ)": 0.49, "rev-vdW-DF2": 0.46, "RPBE": 0.62}, "agreement": "The slab's 3 methods with dispersion span 0.08 eV, or 20% of r²SCAN+rVV10's value.", "zero_point_term_to_add_eV": {"r²SCAN+rVV10": -0.04}}, {"quantity": "saddle's energy from the gas, for a later part of the step", "definition": "The energy of the saddle less that of the reactants apart. It's negative where the saddle lies below the gas's level.", "eV": {"r²SCAN+rVV10": -1.09, "HSE06-D3(BJ)": -0.89, "rev-vdW-DF2": -0.97, "RPBE": -0.03}, "agreement": "The slab's 3 methods with dispersion agree on the sign, and span 0.20 eV, or 18% of r²SCAN+rVV10's value.", "zero_point_term_to_add_eV": {"r²SCAN+rVV10": 0.18}}, {"quantity": "reverse barrier, for a part of the step", "definition": "The energy of the saddle less that of the path's end.", "eV": {"r²SCAN+rVV10": 0.51, "HSE06-D3(BJ)": 0.49, "rev-vdW-DF2": 0.46, "RPBE": 0.47}, "agreement": "The slab's 3 methods with dispersion span 0.05 eV, or 10% of r²SCAN+rVV10's value.", "zero_point_term_to_add_eV": {"r²SCAN+rVV10": -0.04}}, {"quantity": "largest rise", "definition": "Each method's own largest rise from one state to a later one, between the reactants and the products, among the states that it calculated. In r²SCAN+rVV10 it's from the path's end to the products apart.", "eV": {"r²SCAN+rVV10": 1.17, "HSE06-D3(BJ)": 1.01, "rev-vdW-DF2": 1.03, "RPBE": 0.62}, "agreement": "The slab's 3 methods with dispersion span 0.16 eV, or 14% of r²SCAN+rVV10's value.", "zero_point_term_to_add_eV": {"r²SCAN+rVV10": -0.21}}, {"quantity": "adsorption energy", "definition": "The energy of the adsorbed complex less that of the reactants apart. It's negative where the gas binds, before it reacts. Only places near the reacting sites were searched.", "eV": {"r²SCAN+rVV10": -1.36, "HSE06-D3(BJ)": -1.27, "rev-vdW-DF2": -1.25, "RPBE": -0.5}, "agreement": "The slab's 3 methods with dispersion agree on the sign, and span 0.11 eV, or 8% of r²SCAN+rVV10's value. RPBE, without dispersion, has the same sign as r²SCAN+rVV10.", "zero_point_term_to_add_eV": {"r²SCAN+rVV10": 0.16}}, {"quantity": "reaction energy", "definition": "The energy of the products apart less that of the reactants apart. It's negative where the step releases energy. The surface after was relaxed from this path's end, and may not be in its lowest form.", "eV": {"r²SCAN+rVV10": -0.43, "HSE06-D3(BJ)": -0.38, "rev-vdW-DF2": -0.4, "RPBE": -0.51}, "agreement": "The slab's 3 methods with dispersion agree on the sign, and span 0.05 eV, or 12% of r²SCAN+rVV10's value. RPBE, without dispersion, has the same sign as r²SCAN+rVV10.", "zero_point_term_to_add_eV": {"r²SCAN+rVV10": 0.01}}, {"quantity": "reaction energy before anything leaves", "definition": "The energy of the path's end less that of the reactants apart.", "eV": {"r²SCAN+rVV10": -1.6, "HSE06-D3(BJ)": -1.38, "rev-vdW-DF2": -1.43, "RPBE": -0.5}, "agreement": "The slab's 3 methods with dispersion agree on the sign, and span 0.22 eV, or 14% of r²SCAN+rVV10's value. RPBE, without dispersion, has the same sign as r²SCAN+rVV10.", "zero_point_term_to_add_eV": {"r²SCAN+rVV10": 0.22}}, {"quantity": "desorption energy of what leaves", "definition": "The energy of the products apart less that of the path's end. It includes the surface's relaxation afterwards, and no barrier to it was searched for.", "eV": {"r²SCAN+rVV10": 1.17, "HSE06-D3(BJ)": 1.0, "rev-vdW-DF2": 1.03, "RPBE": -0.01}, "agreement": "The slab's 3 methods with dispersion agree on the sign, and span 0.17 eV, or 15% of r²SCAN+rVV10's value.", "zero_point_term_to_add_eV": {"r²SCAN+rVV10": -0.21}}], "notes": ["A separate search over sites and conformers found no product of this equation alone that lies more than 0.05 eV below this path's.", "No rate is given, since the barrier or the vibrations that were calculated don't support one."], "states": {"about": "All of these are r²SCAN+rVV10's, unless a key names another method. An atom's number is its place in the cell, and a bonded neighbour is any atom within about 1.3 times the sum of the covalent radii, which at a saddle can be a mere contact. Energies count from the surface before the step, with any arriving gas far away. An imaginary wavenumber is from DFT's curvature along a direction that the optimiser's model gave, so its size is roughly a lower limit. Stiff vibrations are the harmonic ones above 1300 cm⁻¹, of the atoms around the reacting bonds alone. A slab's gap and edges are those of the whole thin slab at its k-points, surface states and underside included, so they aren't the material's own. Where a molecule has no bound empty level, its LUMO is a state of its box. The dipole is the whole cell's, and is positive where its positive end is on top. Bader's charges are from VASP's smooth valence density, in basins that critic2 found, and in tests lay up to 0.23 e from those of our DFT code (about 6% of Si's, and 10% of H's). ", "in_order": [{"state": "the surface before the step", "is": "a minimum", "lengths_Å": {"O97–Al85": 1.74}, "stiff_vibrations_per_cm": [3338, 3754], "bonded_neighbours_Å": {"Al85": "O97 1.74, N79 1.89, N81 1.89, N91 1.90", "O97": "H98 0.97, Al85 1.74"}, "bader_charges_e": {"Al85": 2.43, "O97": -1.47}, "gap_eV": {"r²SCAN+rVV10": 5.09, "HSE06-D3(BJ)": 5.85}, "band_edges_from_the_vacuum_eV": {"r²SCAN+rVV10": {"highest_filled": -6.95, "lowest_empty": -1.85}, "HSE06-D3(BJ)": {"highest_filled": -7.55, "lowest_empty": -1.69}}, "dipole_e_Å": -0.01}, {"state": "the first arriving gas", "is": "a molecule of HF", "lengths_Å": {"F133–H134": 0.92}, "stiff_vibrations_per_cm": [4055], "bonded_neighbours_Å": {"F133": "H134 0.92", "H134": "F133 0.92"}, "bader_charges_e": {"F133": -0.77, "H134": 0.77}, "homo_lumo_gap_eV": {"r²SCAN+rVV10": 9.72, "HSE06-D3(BJ)": 10.73}}, {"state": "the second arriving gas", "is": "a molecule of NH₃", "lengths_Å": {"N135–H136": 1.01}, "stiff_vibrations_per_cm": [1663, 1665, 3449, 3570, 3574], "bonded_neighbours_Å": {"N135": "H137 1.01, H136 1.01, H138 1.01", "H136": "N135 1.01"}, "bader_charges_e": {"N135": -1.23, "H136": 0.41}, "homo_lumo_gap_eV": {"r²SCAN+rVV10": 6.21, "HSE06-D3(BJ)": 6.75}}, {"state": "the adsorbed complex", "is": "a minimum off the path, the lowest that was found with the gas whole, which may lie at another site", "energy_eV": -1.36, "lengths_Å": {"N135–H134": 4.81, "F133–H134": 1.01, "N135–H136": 1.01, "H134–O107": 1.41, "N135–H98": 1.82}, "stiff_vibrations_per_cm": [1653, 1677, 2378, 3290, 3341, 3361, 3492, 3552], "bonded_neighbours_Å": {"H98": "O97 0.98", "O107": "H108 0.99, Al90 1.76", "F133": "H134 1.01", "H134": "F133 1.01", "N135": "H136 1.01, H137 1.02, H138 1.02", "H136": "N135 1.01"}, "bader_charges_e": {"H98": 0.66, "O107": -1.48, "F133": -0.81, "H134": 0.73, "N135": -1.32, "H136": 0.44, "sum over the atoms from the gas": -0.04}, "gap_eV": {"r²SCAN+rVV10": 5.12, "HSE06-D3(BJ)": 5.89}, "dipole_e_Å": -0.09}, {"state": "the path's start", "is": "a minimum", "energy_eV": -1.5, "lengths_Å": {"Al85–F133": 4.57, "N135–H134": 1.13, "O97–H136": 1.86, "F133–H134": 1.34, "N135–H136": 1.04, "O97–Al85": 1.75}, "bonded_neighbours_Å": {"Al85": "O97 1.75, N81 1.89, N79 1.89, N91 1.89", "O97": "H98 0.97, Al85 1.75", "F133": "none", "H134": "N135 1.13", "N135": "H138 1.01, H137 1.04, H136 1.04, H134 1.13", "H136": "N135 1.04"}, "bader_charges_e": {"Al85": 2.43, "O97": -1.49, "F133": -0.81, "H134": 0.62, "N135": -1.36, "H136": 0.54, "sum over the atoms from the gas": 0.0}, "gap_eV": {"r²SCAN+rVV10": 5.1, "HSE06-D3(BJ)": 5.86}, "dipole_e_Å": 0.17}, {"state": "the saddle", "is": "a saddle", "energy_eV": -1.09, "lengths_Å": {"Al85–F133": 2.72, "N135–H134": 1.17, "O97–H136": 2.35, "F133–H134": 1.25, "N135–H136": 1.02, "O97–Al85": 1.75}, "angles_deg": {"H134–F133–Al85": 94, "O97–Al85–F133": 69, "F133–H134–N135": 172, "H136–N135–H134": 104, "N135–H136–O97": 118, "Al85–O97–H136": 106}, "bonded_neighbours_Å": {"Al85": "O97 1.75, N91 1.90, N79 1.90, N81 1.92", "O97": "H98 0.97, Al85 1.75", "F133": "H134 1.25, Al90 2.38", "H134": "N135 1.17, F133 1.25", "N135": "H138 1.01, H136 1.02, H137 1.04, H134 1.17", "H136": "N135 1.02"}, "bader_charges_e": {"Al85": 2.44, "O97": -1.49, "F133": -0.83, "H134": 0.63, "N135": -1.34, "H136": 0.51}, "gap_eV": {"r²SCAN+rVV10": 4.95, "HSE06-D3(BJ)": 5.55}, "dipole_e_Å": 0.58, "other_bonds_since_the_reactants": "Al90–F133 formed"}, {"state": "the path's end", "is": "a minimum", "energy_eV": -1.6, "lengths_Å": {"Al85–F133": 1.9, "N135–H134": 1.02, "O97–H136": 1.03, "F133–H134": 2.58, "N135–H136": 1.66, "O97–Al85": 1.89}, "bonded_neighbours_Å": {"Al85": "O97 1.89, N91 1.90, N79 1.92, N81 2.00, F133 1.90", "O97": "H98 1.01, H136 1.03, Al85 1.89", "F133": "Al85 1.90, Al90 1.97", "H134": "N135 1.02", "N135": "H138 1.01, H134 1.02, H137 1.02", "H136": "O97 1.03"}, "bader_charges_e": {"Al85": 2.46, "O97": -1.45, "F133": -0.91, "H134": 0.44, "N135": -1.27, "H136": 0.66}, "gap_eV": {"r²SCAN+rVV10": 4.8, "HSE06-D3(BJ)": 5.39}, "dipole_e_Å": 0.66, "other_bonds_since_the_reactants": "Al90–F133 formed"}, {"state": "the surface after the step", "is": "a minimum", "lengths_Å": {"Al85–F133": 1.68}, "stiff_vibrations_per_cm": [3337], "bonded_neighbours_Å": {"Al85": "F133 1.68, N81 1.88, N79 1.88, N91 1.89", "F133": "Al85 1.68"}, "bader_charges_e": {"Al85": 2.44, "F133": -0.87}, "gap_eV": {"r²SCAN+rVV10": 5.11, "HSE06-D3(BJ)": 5.88}, "band_edges_from_the_vacuum_eV": {"r²SCAN+rVV10": {"highest_filled": -7.17, "lowest_empty": -2.06}, "HSE06-D3(BJ)": {"highest_filled": -7.77, "lowest_empty": -1.89}}, "dipole_e_Å": -0.12}, {"state": "the first leaving gas", "is": "a molecule of H₂O", "lengths_Å": {"O97–H136": 0.96}, "stiff_vibrations_per_cm": [1630, 3777, 3881], "bonded_neighbours_Å": {"O97": "H98 0.96, H136 0.96", "H136": "O97 0.96"}, "bader_charges_e": {"O97": -1.23, "H136": 0.61}, "homo_lumo_gap_eV": {"r²SCAN+rVV10": 7.2, "HSE06-D3(BJ)": 7.95}}, {"state": "the second leaving gas", "is": "a molecule of NH₃", "lengths_Å": {"N135–H134": 1.01}, "stiff_vibrations_per_cm": [1661, 1663, 3446, 3568, 3570], "bonded_neighbours_Å": {"H134": "N135 1.01", "N135": "H137 1.01, H138 1.01, H134 1.01"}, "bader_charges_e": {"H134": 0.41, "N135": -1.21}, "homo_lumo_gap_eV": {"r²SCAN+rVV10": 6.21, "HSE06-D3(BJ)": 6.75}}]}, "structures": {"about": "Positions in Å of the reacting groups and the atoms that hold them, with the vacuum along +z. The minima and saddles are r²SCAN+rVV10's. The slab is periodic in its plane, so two bonded atoms may be printed a cell apart.", "the path's start": "N79 -3.23 6.06 16.28; N81 -0.50 7.52 16.24; Al85 -2.13 7.32 17.17; Al90 -4.90 5.82 17.15; N91 -3.03 8.98 17.02; O97 -1.83 7.07 18.87; H98 -0.94 7.34 19.15; F133 -5.82 7.70 19.83; H134 -4.65 8.26 20.18; N135 -3.66 8.76 20.35; H136 -2.92 8.18 19.90; H137 -3.73 9.70 19.91; H138 -3.46 8.86 21.34", "the saddle": "N79 -3.23 6.07 16.33; N81 -0.50 7.53 16.24; Al85 -2.12 7.31 17.24; Al90 -4.89 5.84 17.27; N91 -3.02 8.97 17.04; O97 -1.53 6.95 18.85; H98 -0.61 7.22 19.03; F133 -4.17 7.27 19.04; H134 -3.63 8.11 19.80; N135 -3.08 8.98 20.37; H136 -2.10 8.82 20.16; H137 -3.41 9.88 19.97; H138 -3.23 8.96 21.37", "the path's end": "N79 -3.21 6.04 16.25; N81 -0.54 7.52 16.30; Al85 -2.25 7.31 17.32; Al90 -4.81 5.87 17.33; N91 -3.03 9.01 17.05; O97 -1.35 7.33 18.98; H98 -0.41 7.67 19.09; F133 -3.65 6.91 18.54; H134 -3.70 8.16 20.79; N135 -2.93 8.79 20.58; H136 -1.93 7.84 19.66; H137 -3.34 9.58 20.08; H138 -2.57 9.14 21.46"}, "notes_on_the_results": {"doubts": ["At the path's start F133–H134 parted already. No saddle was located for that, and one may lie higher."]}, "run_times": ["search for the step's paths with the learned potential PET-MAD and D3(BJ) (138 atoms): 4,837 s on 16 vCPUs (AMD EPYC).", "starts for a second search with the learned potential PET-MAD and D3(BJ) (138 atoms): 364 s on 8 vCPUs (AMD EPYC).", "searches for saddles and their ends with a learned potential, and not DFT (138 atoms): 131 s on one shared H100.", "single points on a second search's paths with the learned potential PET-MAD and D3(BJ) (138 atoms): 254 s on 4 vCPUs (AMD EPYC).", "r²SCAN+rVV10 relaxation in VASP, with the learned potential PET-MAD choosing the steps, 10 runs (131 to 138 atoms): 214 to 1,164 s each on 32 vCPUs (AMD EPYC).", "r²SCAN+rVV10 single point in VASP, after a rough start in RPBE, 13 runs (131 to 138 atoms): 190 to 388 s each on 32 vCPUs (AMD EPYC, Intel Xeon).", "r²SCAN+rVV10 relaxation of a molecule in VASP, with the learned potential PET-MAD choosing the steps, 5 runs (2 to 4 atoms): 81 to 210 s each on 8 vCPUs (AMD EPYC, Intel Xeon).", "r²SCAN+rVV10 single point of a molecule in VASP, after a rough start in RPBE, 5 runs (2 to 4 atoms): 94 to 151 s each on 8 vCPUs (AMD EPYC).", "r²SCAN+rVV10 search for saddles and their ends in VASP, with the learned potential PET-MAD choosing the steps (138 atoms): 7,385 s on 32 vCPUs (Intel Xeon).", "search for the lowest product with the learned potential PET-MAD and D3(BJ), 2 runs (134 to 138 atoms): 293 to 415 s each on 16 vCPUs (AMD EPYC).", "first guesses at the step's saddles with the learned potential PET-MAD and D3(BJ) (134 atoms): 247 s on 16 vCPUs (AMD EPYC).", "relaxations with a learned potential, and not DFT (131 atoms): 24 s on one shared H100.", "relaxations with the learned potential PET-MAD and D3(BJ) (131 atoms): 41 s on 8 vCPUs (AMD EPYC).", "rev-vdW-DF2 single point of a molecule in VASP, after a rough start in RPBE, 4 runs (2 to 4 atoms): 33 to 34 s each on 8 vCPUs (AMD EPYC, Intel Xeon).", "RPBE single point of a molecule in VASP, after a rough start in RPBE, 4 runs (2 to 4 atoms): 15 to 21 s each on 8 vCPUs (AMD EPYC, Intel Xeon).", "HSE06-D3(BJ) single point of a molecule in VASP, after a rough start in RPBE, 4 runs (2 to 4 atoms): 25 to 30 s each on 8 vCPUs (AMD EPYC, Intel Xeon).", "rev-vdW-DF2 single point in VASP, after a rough start in RPBE, 6 runs (131 to 138 atoms): 146 to 414 s each on 16 vCPUs (AMD EPYC, Intel Xeon).", "RPBE single point in VASP, after a rough start in RPBE, 6 runs (131 to 138 atoms): 127 to 211 s each on 16 vCPUs (AMD EPYC).", "HSE06-D3(BJ) single point in VASP, after a rough start in RPBE, 6 runs (131 to 138 atoms): 253 to 382 s each on 32 vCPUs (AMD EPYC).", "r²SCAN+rVV10 force constants by finite differences in VASP, 6 runs (131 to 138 atoms): 1,548 to 12,531 s each on 32 vCPUs (AMD EPYC, Intel Xeon).", "r²SCAN+rVV10 force constants by finite differences in VASP, 4 runs (2 to 4 atoms): 263 to 512 s each on 8 vCPUs (AMD EPYC, Intel Xeon)."]}